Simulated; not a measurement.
{"formula": "La2O3", "space_group": "Ia-3", "property": "a dopant's or impurity's charge states, levels and formation energy", "of": {"defect": "interstitial Zn"}, "series": ["Guests between the atoms in La2O3 (Ia-3)", "Zn between the atoms in different crystals"], "results": {"r²SCAN": {"method": {"name": "r²SCAN supercell at one k-point, searched from several starting structures in PBEsol, corrected for its size, and set against HSE06's band edges, with the energies of the states that are stable or nearly so from a larger supercell of 160 atoms", "program": "VASP 6.6.1 for the supercells and the alignment of the band edges, and our DFT code for the host's permittivities, gap in HSE06 and competing phases, with our own scripts for the search, the relaxations and the size correction", "known_error": "As it's run here, against 10 measured levels of interstitials (all in Si or Ge), this method was 0.08 eV off on average, or 7% of the gap (18% at worst), where guessing mid-gap is 27% off. Any that it didn't find in the gap (2) count as at its edge. That passed our mark. The tests of the method as it's run here weren't blind: the calculation, and our rules for which values count, were refined after results on those cases had been seen, though nothing was fitted to them. Formation energies were checked only for 8 interstitial 3d metals in Si, and were 0.43 eV (16%) from measured ones on average, and mostly too low.", "formation_energies": "They are VASP's, all lowered by 0.06 eV, which is our DFT code's difference from it on single points at a charge of +2, each with its own elements. That is because VASP's PAW files here are lighter."}, "values": {"host_band_gap_in_HSE06_eV": 4.92, "stable_charges": [2, 0, -1, -2], "further_charges_may_be_stable": true, "transition_levels": [{"charges": "+2/0", "above_valence_band_eV": 3.74, "below_conduction_band_eV": 1.18}, {"charges": "0/-1", "above_valence_band_eV": 4.14, "below_conduction_band_eV": 0.78}, {"charges": "-1/-2", "above_valence_band_eV": 4.56, "below_conduction_band_eV": 0.37}], "formation_energy_with_fermi_level_at_valence_band_top_eV": {"+2": -4.28, "0": 3.2, "-1": 7.34, "-2": 11.9}, "formation_energy_with_fermi_level_in_mid_gap_eV": 0.64, "growth_for_these_energies": {"favours_the_defect": "most", "chemical_potentials_from_elements_at_0_K_eV": {"Zn": 0.0}, "in_equilibrium_with": ["elemental Zn"]}, "unpaired_electrons": {"+2": 0, "0": 0, "-1": 1, "-2": 0}}, "bader_charges": {"method": "Bader's partition of r²SCAN's density in our DFT code, on VASP's structures and spins, in units of e. They are usually much smaller than formal charges.", "doubt": "For this defect, or for many in silicon, our DFT code warned of the partition, or left some electrons in basins without a nucleus. So all these charges may be far off.", "by_the_cell's_charge": {"+2": {"guest": 1.16, "nearest_neighbours": [{"element": "O", "count": 4, "mean_charge": -1.36, "in_the_perfect_crystal": -1.4}]}, "0": {"guest": 0.15, "nearest_neighbours": [{"element": "O", "count": 2, "mean_charge": -1.37, "in_the_perfect_crystal": -1.4}]}, "−1": {"guest": -0.31, "nearest_neighbours": [{"element": "O", "count": 2, "mean_charge": -1.36, "in_the_perfect_crystal": -1.4}]}, "−2": {"guest": -0.62, "nearest_neighbours": [{"element": "O", "count": 2, "mean_charge": -1.36, "in_the_perfect_crystal": -1.4}]}, "−3": {"guest": -0.63, "nearest_neighbours": [{"element": "O", "count": 2, "mean_charge": -1.36, "in_the_perfect_crystal": -1.4}]}}}, "second_code": {"method": "Our DFT code repeated the stable states in r²SCAN as single points on VASP's structures and spins, with its own PAW files and its own energies of the elements. It then searched each for a lower electronic state, with the spin free and the atoms held. The structures, the band edges, any change in a larger supercell and any hydrogen-like estimate are taken from the first calculation, so those aren't checked.", "levels_above_valence_band": {"(+2/0)": {"VASP_eV": 3.74, "dft_eV": 3.75, "difference_as_percent_of_the_gap": 0.3}, "(0/−1)": {"VASP_eV": 4.14, "dft_eV": 4.14, "difference_as_percent_of_the_gap": -0.1}, "(−1/−2)": {"VASP_eV": 4.56, "dft_eV": 4.54, "difference_as_percent_of_the_gap": -0.4}}, "formation_energy_from_the_elements_in_mid_gap": {"VASP_eV": 0.7, "dft_eV": 0.64, "difference_as_percent": -8.0}, "search_by_charge": {"+2": "It found no state more than 0.05 eV lower.", "0": "It found no state more than 0.05 eV lower.", "−1": "It found no state more than 0.05 eV lower.", "−2": "It found no state more than 0.05 eV lower.", "−3": "It found no state more than 0.05 eV lower."}}, "g0w0": {"method": "Our DFT code ran G₀W₀ from r²SCAN, without spin–orbit coupling, on the host's own cell, with a k-mesh of 2×2×2, and on the defect's closed shells, with the supercell's 80 sites and one k-point. A closed shell's quasiparticle gives the level with the atoms held, and our own code corrects that for the cell's size, taking its charge as a point. VASP's energy of the relaxation that follows is added where an electron leaves, and subtracted where one arrives. A level that takes several electrons at once is the mean of its steps. These levels weren't converged in the cell's size or checked against measurements, and a d or f level can depend strongly on the functional from which G₀W₀ starts.", "host's_gap_eV": 5.26, "levels": {"(0/−1)": {"r²SCAN's_level_as_percent_of_HSE06's_gap": 84, "G₀W₀'s_level_above_its_valence_band_eV": 4.5, "as_percent_of_its_gap": 86, "steps": [{"from_charge": 0, "to_charge": -1, "G₀W₀'s_level_with_the_atoms_held_eV": 5.31, "r²SCAN's_relaxation_energy_eV": 0.8, "change_in_a_larger_supercell_eV": -0.01}]}, "(−1/−2)": {"r²SCAN's_level_as_percent_of_HSE06's_gap": 93, "G₀W₀'s_level_above_its_valence_band_eV": 4.83, "as_percent_of_its_gap": 92, "steps": [{"from_charge": -2, "to_charge": -1, "G₀W₀'s_level_with_the_atoms_held_eV": 4.12, "r²SCAN's_relaxation_energy_eV": 0.68, "change_in_a_larger_supercell_eV": 0.03}]}}}}, "HSE06": {"method": {"name": "HSE06 supercell at one k-point, with the atoms relaxed from where r²SCAN left them after a search in PBEsol, and corrected for its size, with r²SCAN's changes of energy in a larger supercell of 160 atoms", "program": "Our DFT code, after the semilocal runs in VASP 6.6.1, with our own scripts for the search, the relaxations and the size correction", "known_error": "As it's run here, against 9 measured levels of interstitials (all in Si or Ge), this method was 0.13 eV off on average, or 12% of the gap (28% at worst), where guessing mid-gap is 26% off. Any that it didn't find in the gap (2) count as at its edge. That missed our pass mark, since it lacked over a fifth of the levels. It gave no value for 1 more. The tests of the method as it's run here weren't blind: the calculation, and our rules for which values count, were refined after results on those cases had been seen, though nothing was fitted to them."}, "values": {"host_band_gap_eV": 4.94, "stable_charges": [2, 0, -1, -2], "further_charges_may_be_stable": true, "transition_levels": [{"charges": "+2/0", "above_valence_band_eV": 3.87, "below_conduction_band_eV": 1.07}, {"charges": "0/-1", "above_valence_band_eV": 4.26, "below_conduction_band_eV": 0.68}, {"charges": "-1/-2", "above_valence_band_eV": 4.62, "below_conduction_band_eV": 0.32}]}}, "DD-RSH-CAM": {"method": {"name": "DD-RSH-CAM supercell at one k-point, with the atoms relaxed from where r²SCAN left them after a search in PBEsol, and corrected for its size, with r²SCAN's changes of energy in a larger supercell of 160 atoms", "program": "Our DFT code, after the semilocal runs in VASP 6.6.1, with our own scripts for the search, the relaxations and the size correction", "known_error": "As it's run here, against 9 measured levels of interstitials (all in Si or Ge), this method was 0.23 eV off on average, or 20% of the gap (54% at worst), and mostly too high, where guessing mid-gap is 26% off. Any that it didn't find in the gap (2) count as at its edge. That missed our pass mark, since it lacked over a fifth of the levels. It gave no value for 1 more. The tests of the method as it's run here weren't blind: the calculation, and our rules for which values count, were refined after results on those cases had been seen, though nothing was fitted to them."}, "values": {"host_band_gap_eV": 6.22, "stable_charges": [2, 0, -1, -2], "further_charges_may_be_stable": true, "transition_levels": [{"charges": "+2/0", "above_valence_band_eV": 4.94, "below_conduction_band_eV": 1.27}, {"charges": "0/-1", "above_valence_band_eV": 5.19, "below_conduction_band_eV": 1.02}, {"charges": "-1/-2", "above_valence_band_eV": 5.63, "below_conduction_band_eV": 0.59}]}}}, "formation_energy_from_the_elements_in_mid_gap": {"about": "The guest comes from its element at 0 K, and any atom that it replaces returns to its own, so no compound limits their chemical potentials. The Fermi level is in the middle of HSE06's gap, and each method has its own lowest charge there. The elements have r²SCAN's structures and magnetic orders in each method, but for weak moments and moves worth under 0.05 eV, and any change that r²SCAN found in a larger supercell is added in each. Unless it's noted otherwise, the r²SCAN and rev-vdW-DF2 values are VASP's, shifted by our DFT code's difference from it on single points in r²SCAN. The HSE06 value comes from the same code and supercells as its levels, with no dispersion forces. The rev-vdW-DF2 value comes from single points in VASP on r²SCAN's structures and spins, at each charge within 0.5 eV of the lowest in r²SCAN. HSE06's and rev-vdW-DF2's formation energies haven't been checked against measurements.", "r²SCAN": {"program": "VASP, shifted towards our DFT code", "charge": 2, "energy_eV": 0.64}, "HSE06": {"program": "our DFT code", "charge": 2, "energy_eV": 0.59, "by_charge_with_fermi_level_at_valence_band_top_eV": {"+2": -4.35, "0": 3.39, "−1": 7.66, "−2": 12.28}}, "rev-vdW-DF2": {"program": "VASP, shifted towards our DFT code", "charge": 2, "energy_eV": 1.03}, "agreement": {"on_the_sign": "they agree", "spread_eV": 0.44, "spread_as_percent_of_the_mean_size": 58}}, "explaining_quantities": {"about": "These are for the first supercell, and the charges that came out stable, except those whose energy is only an estimate. Each functional relaxes from the last one's structure, and stops once it's predicted to gain under 8 meV more (16 in r²SCAN, after its first step), so distances may be a few hundredths of an Å off its own minimum, or still the last one's. One k-point can split bonds that should be equal, by as much as 6% for a soft centre in a narrow gap, and so a splitting of that size doesn't show a real distortion. A guest's move off its site may be false too. Orbitals are Kohn–Sham ones at the supercell's one k-point, which misses the band edges, and count from that functional's own valence-band top with no correction for the cell's charge, so they aren't transition levels. The nearest atoms needn't all be bonded.", "host_band_edges_on_r²SCAN's_structure_with_the_mean_potentials_aligned": {"r²SCAN": {"valence_band_top_eV": 0.0, "conduction_band_bottom_eV": 3.9}, "HSE06": {"valence_band_top_eV": -0.68, "conduction_band_bottom_eV": 4.25}}, "host_static_permittivity_in_r²SCAN_principal_values": [17.3, 17.3, 17.3], "r²SCAN": {"moments_and_shares": "within VASP's atomic spheres", "by_charge": {"+2": {"nearest_atoms_Å": {"O": [1.94, 1.94, 2.05, 2.05]}, "largest_move_of_a_host_atom_Å": 0.54, "the_cell's_moment_μB": 0, "highest_filled_orbital": {"eV": -0.1, "percent_on_the_guest": 0}, "lowest_empty_orbital": {"eV": 3.98, "percent_on_the_guest": 3}}, "0": {"nearest_atoms_Å": {"O": [2.03, 2.03, 2.81], "La": [2.9]}, "largest_move_of_a_host_atom_Å": 0.42, "the_cell's_moment_μB": 0, "highest_filled_orbital": {"eV": 2.26, "percent_on_the_guest": 35}, "lowest_empty_orbital": {"eV": 3.88, "percent_on_the_guest": 16}}, "-1": {"nearest_atoms_Å": {"O": [2.12, 2.14], "La": [2.75, 2.91]}, "largest_move_of_a_host_atom_Å": 2.4, "the_cell's_moment_μB": 1, "moment_on_the_guest_μB": 0.12, "highest_filled_orbital": {"eV": 3.02}, "lowest_empty_orbital": {"eV": 3.88, "percent_on_the_guest": 20}}, "-2": {"nearest_atoms_Å": {"O": [2.17, 2.19], "La": [2.77, 2.85]}, "largest_move_of_a_host_atom_Å": 2.42, "the_cell's_moment_μB": 0, "highest_filled_orbital": {"eV": 3.33, "percent_on_the_guest": 23}, "lowest_empty_orbital": {"eV": 4.07, "percent_on_the_guest": 8}}, "-3": {"is_settled": false, "nearest_atoms_Å": {"O": [2.19, 2.19], "La": [2.77, 2.87]}, "largest_move_of_a_host_atom_Å": 2.42, "the_cell's_moment_μB": 1, "moment_on_the_guest_μB": -0.01, "highest_filled_orbital": {"eV": 3.38, "percent_on_the_guest": 23}, "lowest_empty_orbital": {"eV": 4.06, "percent_on_the_guest": 8}}}}, "HSE06": {"moments_and_shares": "Hirshfeld's and Voronoi's, in our DFT code", "by_charge": {"+2": {"nearest_atoms_Å": {"O": [1.94, 1.94, 2.04, 2.04]}, "largest_move_of_a_host_atom_Å": 0.54, "the_cell's_moment_μB": 0, "highest_filled_orbital": {"eV": -0.1, "percent_on_the_guest": 0}, "lowest_empty_orbital": {"eV": 5.04, "percent_on_the_guest": 2}}, "0": {"nearest_atoms_Å": {"O": [2.02, 2.02, 2.81], "La": [2.91]}, "largest_move_of_a_host_atom_Å": 0.43, "the_cell's_moment_μB": 0, "highest_filled_orbital": {"eV": 2.72, "percent_on_the_guest": 40}, "lowest_empty_orbital": {"eV": 4.88, "percent_on_the_guest": 22}}, "-1": {"nearest_atoms_Å": {"O": [2.12, 2.12], "La": [2.74, 2.91]}, "largest_move_of_a_host_atom_Å": 2.4, "the_cell's_moment_μB": 1, "moment_on_the_guest_μB": 0.24, "highest_filled_orbital": {"eV": 3.57, "percent_on_the_guest": 33}, "lowest_empty_orbital": {"eV": 4.83, "percent_on_the_guest": 27}}, "-2": {"nearest_atoms_Å": {"O": [2.17, 2.17], "La": [2.76, 2.85]}, "largest_move_of_a_host_atom_Å": 2.43, "the_cell's_moment_μB": 0, "highest_filled_orbital": {"eV": 3.89, "percent_on_the_guest": 31}, "lowest_empty_orbital": {"eV": 5.04, "percent_on_the_guest": 13}}, "-3": {"is_settled": false, "nearest_atoms_Å": {"O": [2.18, 2.18], "La": [2.77, 2.86]}, "largest_move_of_a_host_atom_Å": 2.42, "the_cell's_moment_μB": 1, "moment_on_the_guest_μB": -0.01, "highest_filled_orbital": {"eV": 3.89}, "lowest_empty_orbital": {"eV": 5.01, "percent_on_the_guest": 14}}}}, "DD-RSH-CAM": {"moments_and_shares": "Hirshfeld's and Voronoi's, in our DFT code", "by_charge": {"+2": {"nearest_atoms_Å": {"O": [1.94, 1.94, 2.02, 2.02]}, "largest_move_of_a_host_atom_Å": 0.56, "the_cell's_moment_μB": 0, "highest_filled_orbital": {"eV": -0.1, "percent_on_the_guest": 0}, "lowest_empty_orbital": {"eV": 6.34, "percent_on_the_guest": 2}}, "0": {"nearest_atoms_Å": {"O": [2.0, 2.0, 2.86], "La": [2.88]}, "largest_move_of_a_host_atom_Å": 0.49, "the_cell's_moment_μB": 0, "highest_filled_orbital": {"eV": 3.23, "percent_on_the_guest": 43}, "lowest_empty_orbital": {"eV": 6.23, "percent_on_the_guest": 22}}, "-1": {"nearest_atoms_Å": {"O": [2.09, 2.1], "La": [2.74, 2.92]}, "largest_move_of_a_host_atom_Å": 2.41, "the_cell's_moment_μB": 1, "moment_on_the_guest_μB": 0.24, "highest_filled_orbital": {"eV": 4.19, "percent_on_the_guest": 34}, "lowest_empty_orbital": {"eV": 6.24, "percent_on_the_guest": 26}}, "-2": {"nearest_atoms_Å": {"O": [2.14, 2.15], "La": [2.76, 2.86]}, "largest_move_of_a_host_atom_Å": 2.43, "the_cell's_moment_μB": 0, "highest_filled_orbital": {"eV": 4.53, "percent_on_the_guest": 31}, "lowest_empty_orbital": {"eV": 6.36, "percent_on_the_guest": 12}}, "-3": {"is_settled": false, "nearest_atoms_Å": {"O": [2.15, 2.16], "La": [2.76, 2.88]}, "largest_move_of_a_host_atom_Å": 2.42, "the_cell's_moment_μB": 1, "moment_on_the_guest_μB": -0.02, "highest_filled_orbital": {"eV": 4.5, "percent_on_the_guest": 32}, "lowest_empty_orbital": {"eV": 6.33, "percent_on_the_guest": 14}}}}}, "structure": {"host": {"relaxed_in": "r²SCAN", "relaxed_by": "our DFT code", "cell": {"a": 11.379}, "sites": [["La", "8a", 0, 0, 0], ["La", "24d", 0.2789, 0, 0.25], ["O", "48e", 0.102, 0.1393, 0.6285]], "starting_structure": "a calculated one from the Materials Project"}, "defect_in_r²SCAN": {"supercell_vectors_Å": [[0.0, 0.0, -11.379], [0.0, 11.379, 0.0], [11.379, 0.0, 0.0]], "the_16_nearest_atoms_from_the_guest_by_charge_Å": {"+2": [["O", 1.09, -1.09, -1.17], ["O", 1.09, 1.09, 1.18], ["O", -1.11, 1.26, -1.16], ["O", -1.11, -1.26, 1.17], ["La", -2.94, 0.0, 0.0], ["O", -1.95, -1.52, -1.69], ["O", -1.95, 1.52, 1.69], ["La", 3.04, 0.0, 0.0], ["La", -0.34, 3.0, 0.37], ["La", -0.34, -3.01, -0.36], ["La", -0.38, -0.12, -3.03], ["La", -0.38, 0.11, 3.03], ["O", 0.81, 4.13, -1.38], ["O", 1.24, 1.41, -4.02], ["O", 0.81, -4.13, 1.39], ["O", 3.84, 1.46, -1.69]], "0": [["O", 0.86, -1.46, 1.12], ["O", -1.4, 0.94, 1.14], ["O", -1.72, -1.52, -1.63], ["La", -0.03, 2.82, -0.65], ["La", 2.81, -0.35, -0.61], ["La", -0.13, -0.12, 2.94], ["O", 1.83, 1.4, -1.94], ["La", -0.02, -0.05, -3.03], ["La", -3.03, 0.22, -0.56], ["La", -0.07, -3.05, -0.57], ["O", -1.55, 1.65, -2.14], ["O", 1.41, -1.81, -2.13], ["O", 1.38, 1.62, 3.62], ["O", 1.37, 3.9, 1.02], ["O", 4.02, 1.3, 0.63], ["La", -2.6, 2.72, 2.31]], "-1": [["O", -1.41, -0.84, 1.35], ["O", -1.35, -0.84, -1.42], ["La", -0.43, -2.72, 0.01], ["La", -0.05, 0.76, -2.81], ["La", 2.77, 0.94, 0.11], ["La", -2.95, 0.63, -0.11], ["O", 1.28, 2.05, 1.83], ["La", -0.51, 0.79, 2.91], ["O", -1.66, 2.09, -1.68], ["O", 1.54, 2.38, -1.41], ["La", -0.22, 3.23, 0.07], ["O", -1.92, 2.33, 1.52], ["O", 1.45, -3.43, 1.53], ["O", 3.81, -0.77, 1.54], ["La", 2.63, -2.13, -2.46], ["O", 1.11, -3.76, -1.56]], "-2": [["O", 0.92, 1.34, 1.44], ["O", 0.89, -1.45, 1.38], ["La", 2.74, -0.01, 0.44], ["La", -0.71, -2.76, 0.05], ["La", -0.89, 0.1, -2.71], ["La", -0.61, -0.13, 2.9], ["La", -0.75, 2.83, 0.52], ["O", -2.03, 1.87, -1.29], ["La", -3.17, 0.05, 0.25], ["O", -2.4, -1.42, -1.54], ["O", -2.08, -1.77, 1.71], ["O", -2.36, 1.51, 1.97], ["O", 3.49, 1.53, -1.44], ["La", 2.13, -2.45, -2.61], ["O", 0.8, 1.54, -3.82], ["O", 3.8, -1.58, -1.1]], "-3, not settled": [["O", -1.47, -0.92, 1.34], ["O", -1.38, -0.9, -1.45], ["La", -0.45, -2.73, 0.02], ["La", -0.08, 0.7, -2.78], ["La", 2.74, 0.88, 0.13], ["La", -2.91, 0.59, -0.13], ["La", -0.51, 0.73, 2.84], ["O", 1.3, 2.01, 1.87], ["O", 1.55, 2.38, -1.42], ["La", -0.23, 3.17, 0.04], ["O", -1.7, 2.07, -1.77], ["O", -1.95, 2.35, 1.5], ["O", 1.44, -3.5, 1.53], ["La", 2.63, -2.16, -2.47], ["O", 3.84, -0.83, 1.56], ["O", 1.1, -3.81, -1.57]]}}}, "notes": {"on all the methods": ["Charges from +2 to −4 were calculated, in a supercell of 80 atoms whose images lie 11.4 Å apart. There, at one mean-value k-point, away from Γ, VASP relaxed 99 defect structures with PBEsol, and then, with r²SCAN, the best at each charge that the defect held. A relaxation stops, often at its first step in the second functional, once it is predicted to gain under 4 meV more in the first or 8 meV in the second (16 after its first step), and that gain is counted. One that runs out of steps may have up to 50 meV left. The size correction (after Kumagai and Oba) uses a static permittivity of 17.3. Of the structures in PBEsol, 60 began from random places, at charges of +2, 0, −1, −2 and −3, and five of these came to no usable end. Where PBEsol left other forms near the best there, the lowest few were relaxed in r²SCAN too. Last, five in PBEsol began from the best structure of a nearby charge. That stage, with its finds carried to nearby charges, lowered the first supercell's own state by 0.64 eV at +1, 0.08 eV at 0, 0.11 eV at −1, 0.21 eV at −2, 0.15 eV at −3 and 0.40 eV at −4.", "Only its likeliest places and some random ones were calculated, so a lower one may have been missed.", "A guest that takes a host atom's site, and leaves that atom between the others, can count as this defect too, but the search often misses such forms. The values aren't compared with those of the two as separate defects, which may cost less.", "Only the nearest neighbours are listed, so longer bonds may be left out.", "Every value leaves out spin–orbit coupling, which in r²SCAN hardly changes the host's gap.", "The host was relaxed with its symmetry kept. On a coarser k-mesh that both codes took, VASP's gap with the supercell's PAW files differs from our DFT code's in HSE06 by +0.018 eV (+0.4%), and in DD-RSH-CAM by −0.001 eV (+0.0%).", "DD-RSH-CAM's share of exact exchange comes from the electronic permittivity in r²SCAN, and wasn't made self-consistent. Fitted to the screening in the random-phase approximation on r²SCAN's bands, its inverse range is 1.35 Å⁻¹.", "The search can still miss a lower structure. In 91 settled defects of a random sample, twelve further random starting structures at each charge that they held lowered the least energy at some Fermi level by over 0.1 eV in 11, in r²SCAN's first supercell. The median of those falls was 0.4 eV (17% of the gap), and the largest 1.9 eV. Counting unstable charges too, 27 of 424 states fell by over 0.1 eV. This record's values include no such further random structures.", "At a charge of 0, −1, −2, −3 and −4, the stage with random starts replaced the search's earlier state, for a gain of under 0.5 eV. That earlier state didn't go on to any larger supercell or hybrid, where it could be the lower. ", "To scale any error here, 0.1 eV is 2% of this crystal's gap in HSE06. The tests and other runs of ours that the methods' notes cite mostly used earlier builds of the programs."], "on r²SCAN": ["Aligned by the mean electrostatic potential, HSE06's valence-band top lies 0.67 eV below r²SCAN's, and its conduction-band bottom 0.35 eV above r²SCAN's, whose gap is 3.90 eV with the supercell's settings. Unless it is said below, a deep level stays put while those edges move, so its depth changes by that edge's shift.", "With r²SCAN, VASP also relaxed the states that are stable or nearly so in a larger supercell, of 160 atoms whose images lie 16.1 Å apart, and corrected them likewise. That changed their energies by 0.00 eV at +2, +0.02 eV at +1, −0.01 eV at 0, −0.02 eV at −1, +0.01 eV at −2 and +0.04 eV at −3. One more state was run in that cell, but at a charge of +1, not every run there finished and came to rest, so its energy is less sure. The results include those changes, while the structures and the relaxation that follows a capture are the first cell's. Any other charge takes the change of the nearest one that was repeated. Counting from the valence-band top, the first cell alone gave (+2/0) at 3.75 eV; (0/−1) at 4.15 eV; (−1/−2) at 4.53 eV; (−2/−3) at 4.76 eV. Not all of that is settled.", "The level (+2/0) takes more than one electron at once (negative U), and there the charge +1 lies 0.12 eV higher with its electron self-trapped (and its self-interaction taken out).", "At a charge of +2, it has 4 O at 1.94 to 2.05 Å. At a charge of 0, it has 2 O at 2.03 Å. At a charge of −1, with one unpaired electron and 49% of the atoms' spin on one Zn and two La, it has 2 O at 2.13 Å, and one O atom has moved 2.4 Å off its site. At a charge of −2, it has 2 O at 2.18 Å, and one O atom has moved 2.4 Å off its site. At a charge of −3, with one unpaired electron and 71% of the atoms' spin on four La, it has 2 O at 2.19 Å, and one O atom has moved 2.4 Å off its site.", "The following capture's numbers are only for information, and aren't settled, since one of its two states is never stable. At a charge of +1 the defect can capture a hole from the valence-band top, which frees 3.86 eV. The atoms then move, by 4.5 amu^½ Å in mass-weighted distance, and give 1.81 eV to phonons, so the emission peaks at 2.05 eV. Of that relaxation, 0.34 eV is the correction for the cell's size, mostly for the ions' polarisation beyond it. The motion and its forces are only those within the cell. By the forces that set off that motion, the phonons' mean energy is 40 meV, and so the Huang–Rhys factor is 46. That makes the band 0.63 eV wide at half its height in the cold, and 0.79 eV at 300 K. The two states' parabolas cross 0.58 eV up, which is the classical barrier to capture without light. Any error in HSE06's gap passes into these energies. This capture is at the level (+2/+1), 3.86 eV above the valence-band top and 1.06 eV below the conduction-band bottom. That isn't among the levels above, since the state at a charge of +1 misses being stable by 0.12 eV where it comes nearest. In that state the electron traps itself. 34% of its orbital is on one Zn, with 36% in all on four O and 8% on one La nearby. The Zn's 4 bonds to O, of 1.94 to 2.05 Å, lengthen by between 0.00 and 0.69 Å. The Zn moves 0.23 Å relative to those neighbours.", "The spin isn't settled, since in the first supercell, with three unpaired electrons the charge of −3 lies only about 0.12 eV higher than with one. Much of the conduction-band bottom lies on La, whose 4f levels r²SCAN misplaces, so the defect's levels are less sure than usual.", "At a charge of −3 the last electron lies on the host, is repelled by the defect, and is bound by less than the conduction-band bottom moves from r²SCAN to HSE06, so that charge isn't counted. Whether a charge more negative than −2 is stable isn't known, since that turns on an energy that this method can't give.", "These numbers aren't settled, and are only for information. With the Fermi level at the valence-band top, the formation energy came out at 16.70 eV at a charge of −3 and 22.71 eV at −4. Counted from the valence-band top, the runs put the level (−2/−3) at 4.79 eV.", "With the Fermi level at the valence-band top, the formation energy is −0.42 eV at a charge of +1. By these runs that charge is never stable.", "With the Fermi level less than 2.14 eV above the valence-band top its energy is below zero, so it would form until it had pushed the Fermi level back.", "HSE06 often makes so wide a gap too narrow, by a few tenths of an eV or, in the widest, by over 2 eV, so levels may lie further from one edge or both than is given, and one just inside the true gap may be missed. The edges' error also passes into the formation energies of charged states, and of those with a shallow or localised carrier.", "The chemical potentials rest on energies at 0 K in r²SCAN, by our DFT code, of the elements, the host and any competing phases, each relaxed within its symmetry and searched for lower magnetic states in small cells. Those phases were picked from lists of known and predicted crystals by earlier calculations and learned potentials' estimates, so one may have been missed. Unmeasured cells that seem to be only the host with a little of the guest weren't counted."], "on HSE06": ["Our DFT code then relaxed the perfect cell and ten of the defect's structures in HSE06, on the same lattice. The perfect cell's atoms moved by up to 0.01 Å, which gained 0.01 eV, and the defect's structures were given the same moves beforehand. The valence-band top and the gap of 4.94 eV are HSE06's by our DFT code for the crystal's own cell, whose atoms were relaxed likewise, but on a k-mesh and with its symmetry kept. That widened the gap by 0.02 eV.", "A charge of −3 isn't counted, since in r²SCAN the last carrier at −3 lies on the host, and is repelled by the defect.", "At each structure's end our DFT code searched for a lower electronic state, with the net spin free. The atoms were held in that search, so it can miss a state that is lower only once they have moved. At a charge of −4 the state that counts is that search's, with opposed moments and no net spin, and lies 0.19 eV below the state with no net spin from which the search began, which is part of its gain on relaxing.", "With r²SCAN, VASP also relaxed the states that are stable or nearly so in a larger supercell, of 160 atoms whose images lie 16.1 Å apart, and corrected them likewise. That changed their energies by 0.00 eV at +2, +0.02 eV at +1, −0.01 eV at 0, −0.02 eV at −1, +0.01 eV at −2 and +0.04 eV at −3. One more state was run in that cell, but at a charge of +1, not every run there finished and came to rest, so its energy is less sure. HSE06 wasn't run in that cell, and its energies at those charges are given the same changes. Any other charge takes the change of the nearest one that was repeated.", "As the Fermi level rises through the gap, the defect's charge seems to go from +2 to 0, then −1, then −2, then −3. (+2/0) lies 3.87 eV above the valence-band top and 1.07 eV below the conduction-band bottom. It takes more than one electron at once (negative U), and there the charge +1 lies 0.32 eV higher. (0/−1) lies 4.26 eV above the valence-band top and 0.68 eV below the conduction-band bottom. (−1/−2) lies 4.62 eV above the valence-band top and 0.32 eV below the conduction-band bottom. (−2/−3) isn't settled, and came out 4.86 eV above the valence-band top and 0.08 eV below the conduction-band bottom.", "Counting from the valence-band top, the study from r²SCAN's energies, in HSE06's gap of 4.92 eV on r²SCAN's structure, has (+2/0) at 3.74 eV; (0/−1) at 4.15 eV; (−1/−2) at 4.56 eV; (−2/−3) at 4.79 eV. Not all of that study's levels are settled.", "At a charge of +2, it has 4 O at 1.94 to 2.04 Å. At a charge of 0, it has 2 O at 2.02 Å. At a charge of −1, with one unpaired electron and 47% of the atoms' spin on one Zn and two La, it has 2 O at 2.12 Å, and one O atom has moved 2.4 Å off its site. At a charge of −2, it has 2 O at 2.17 Å, and one O atom has moved 2.4 Å off its site. At a charge of −3, with one unpaired electron and 77% of the atoms' spin on four La, it has 2 O at 2.18 Å, and one O atom has moved 2.4 Å off its site.", "The defect's own relaxation in HSE06 gained 0.02 eV at +2, 0.02 eV at +1, 0.03 eV at 0, 0.02 eV at −1, 0.02 eV at −2, 0.01 eV at −3 and 0.23 eV at −4.", "The following capture's numbers are only for information, and aren't settled, since one of its two states isn't counted as stable. At a charge of 0 the defect can capture a hole from the valence-band top, which frees 3.55 eV. The atoms then move, by 4.5 amu^½ Å in mass-weighted distance, and give 1.23 eV to phonons, so the emission peaks at 2.32 eV. Of that relaxation, 0.34 eV is the correction for the cell's size, mostly for the ions' polarisation beyond it. The motion and its forces are only those within the cell. By the forces that set off that motion, the phonons' mean energy is 49 meV, and so the Huang–Rhys factor is 25. That makes the band 0.58 eV wide at half its height in the cold, and 0.67 eV at 300 K. The two states' parabolas cross 1.1 eV up, which is the classical barrier to capture without light. Any error in HSE06's gap passes into these energies. This capture is at the level (+1/0), 3.55 eV above the valence-band top and 1.40 eV below the conduction-band bottom. That isn't among the levels above, since the state at a charge of +1 misses being stable by 0.32 eV where it comes nearest. In that state, with one unpaired electron and 31% of the atoms' spin on one Zn, it has 3 O at 1.96 to 2.11 Å.", "Much of the conduction-band bottom lies on La, whose 4f levels r²SCAN misplaces, so the defect's levels are less sure than usual. That near the conduction-band bottom, and at so high a charge, (−2/−3) may not lie in the gap at all, given the error of the correction for the cell's size.", "HSE06 often makes so wide a gap too narrow, by a few tenths of an eV or, in the widest, by over 2 eV, so levels may lie further from one edge or both than is given, and one just inside the true gap may be missed."], "on DD-RSH-CAM": ["Our DFT code then relaxed the perfect cell and ten of the defect's structures in DD-RSH-CAM, on the same lattice. The perfect cell's atoms moved by up to 0.01 Å, which gained 0.02 eV, and the defect's structures were given the same moves beforehand. The valence-band top and the gap of 6.22 eV are DD-RSH-CAM's by our DFT code for the crystal's own cell, whose atoms were relaxed likewise, but on a k-mesh and with its symmetry kept. That widened the gap by 0.03 eV. DD-RSH-CAM's share of exact exchange falls from 100% at short range to 25% at long range, which is the inverse of the crystal's electronic permittivity, and is half way between at 0.4 Å.", "A charge of −3 isn't counted, since in r²SCAN the last carrier at −3 lies on the host, and is repelled by the defect.", "At each structure's end our DFT code searched for a lower electronic state, with the net spin free. The atoms were held in that search, so it can miss a state that is lower only once they have moved. At a charge of −4 the state that counts is that search's, with opposed moments and no net spin, and lies 0.24 eV below the state with no net spin from which the search began, which is part of its gain on relaxing.", "With r²SCAN, VASP also relaxed the states that are stable or nearly so in a larger supercell, of 160 atoms whose images lie 16.1 Å apart, and corrected them likewise. That changed their energies by 0.00 eV at +2, +0.02 eV at +1, −0.01 eV at 0, −0.02 eV at −1, +0.01 eV at −2 and +0.04 eV at −3. One more state was run in that cell, but at a charge of +1, not every run there finished and came to rest, so its energy is less sure. DD-RSH-CAM wasn't run in that cell, and its energies at those charges are given the same changes. Any other charge takes the change of the nearest one that was repeated.", "As the Fermi level rises through the gap, the defect's charge seems to go from +2 to 0, then −1, then −2, then −3. (+2/0) lies 4.94 eV above the valence-band top and 1.27 eV below the conduction-band bottom. It takes more than one electron at once (negative U), and there the charge +1 lies 0.35 eV higher. (0/−1) lies 5.19 eV above the valence-band top and 1.02 eV below the conduction-band bottom. (−1/−2) lies 5.63 eV above the valence-band top and 0.59 eV below the conduction-band bottom. (−2/−3) isn't settled, and came out 5.77 eV above the valence-band top and 0.44 eV below the conduction-band bottom.", "Counting from the valence-band top, the study from r²SCAN's energies, in HSE06's gap of 4.9 eV, has (+2/0) at 3.74 eV; (0/−1) at 4.15 eV; (−1/−2) at 4.56 eV; (−2/−3) at 4.79 eV. That puts (+2/0) 1.18 eV, (0/−1) 0.78 eV, (−1/−2) 0.37 eV and (−2/−3) 0.13 eV below HSE06's conduction-band bottom. Not all of that study's levels are settled.", "At a charge of +2, it has 4 O at 1.94 to 2.02 Å. At a charge of 0, it has 2 O at 2.00 Å. At a charge of −1, with one unpaired electron and 47% of the atoms' spin on one Zn and two La, it has 2 O at 2.09 Å, and one O atom has moved 2.4 Å off its site. At a charge of −2, it has 2 O at 2.15 Å, and one O atom has moved 2.4 Å off its site. At a charge of −3, with one unpaired electron and 63% of the atoms' spin on four La, it has 2 O at 2.15 Å, and one O atom has moved 2.4 Å off its site.", "The defect's own relaxation in DD-RSH-CAM gained 0.04 eV at +2, 0.05 eV at +1, 0.08 eV at 0, 0.04 eV at −1, 0.05 eV at −2, 0.03 eV at −3 and 0.31 eV at −4.", "The following capture's numbers are only for information, and aren't settled, since one of its two states isn't counted as stable. At a charge of 0 the defect can capture a hole from the valence-band top, which frees 4.59 eV. The atoms then move, by 5.1 amu^½ Å in mass-weighted distance, and give 1.36 eV to phonons, so the emission peaks at 3.23 eV. Of that relaxation, 0.35 eV is the correction for the cell's size, mostly for the ions' polarisation beyond it. The motion and its forces are only those within the cell. By the forces that set off that motion, the phonons' mean energy is 48 meV, and so the Huang–Rhys factor is 29. That makes the band 0.60 eV wide at half its height in the cold, and 0.70 eV at 300 K. The two states' parabolas cross 1.9 eV up, which is the classical barrier to capture without light. Any error in DD-RSH-CAM's gap passes into these energies. This capture is at the level (+1/0), 4.59 eV above the valence-band top and 1.62 eV below the conduction-band bottom. That isn't among the levels above, since the state at a charge of +1 misses being stable by 0.35 eV where it comes nearest. In that state, with one unpaired electron and 44% of the atoms' spin on one Zn and one La, it has 3 O at 1.95 to 2.07 Å.", "Much of the conduction-band bottom lies on La, whose 4f levels r²SCAN misplaces, so the defect's levels are less sure than usual.", "In our tests on oxides of Zn, Cd or main-group metals, DD-RSH-CAM's gap was usually wider than the measured one, in nine of them by 0.7 eV on average. So this gap may be too wide, and levels may lie nearer one edge or both than is given."]}, "run_times": ["HSE06 single point, with a search for lower states, in our DFT code (80 atoms): 20 s on one H100.", "HSE06 relaxation, with a search for lower states, in our DFT code (80 atoms): 20 s on one H100.", "HSE06 band edges of the host in our DFT code (40 atoms): 65 s on 16 vCPUs (Intel Xeon).", "HSE06 relaxation of the host's own cell in our DFT code (40 atoms): 213 s on 8 vCPUs (Intel Xeon).", "HSE06 band edges of the host in our DFT code (40 atoms): 107 s on 8 vCPUs (AMD EPYC).", "HSE06 relaxation, with a search for lower states, in our DFT code, 10 runs (81 atoms): 680 to 4,830 s each on 8 vCPUs (AMD EPYC, Intel Xeon).", "DD-RSH-CAM single point, with a search for lower states, in our DFT code, 2 runs (80 to 81 atoms): 868 to 2,536 s each on 8 vCPUs (AMD EPYC, Intel Xeon).", "DD-RSH-CAM relaxation, with a search for lower states, in our DFT code, 11 runs (80 to 81 atoms): 792 to 15,996 s each on 8 vCPUs (AMD EPYC, Intel Xeon).", "DD-RSH-CAM band edges of the host in our DFT code (40 atoms): 56 s on 16 vCPUs (AMD EPYC).", "DD-RSH-CAM relaxation of the host's own cell in our DFT code (40 atoms): 200 s on 8 vCPUs (AMD EPYC).", "DD-RSH-CAM band edges of the host in our DFT code (40 atoms): 292 s on 8 vCPUs (Intel Xeon).", "HSE06 single point, with a search for lower states, in our DFT code (81 atoms): 481 s on 8 vCPUs (AMD EPYC).", "HSE06 single point of a reference in our DFT code (2 atoms): 28 s on 8 vCPUs (AMD EPYC).", "r²SCAN single point, with a search for lower states, in our DFT code, 6 runs (80 to 81 atoms): 114 to 793 s each on 8 vCPUs (AMD EPYC, Intel Xeon).", "r²SCAN single point of a reference in our DFT code (2 atoms): 6 s on 8 vCPUs (AMD EPYC).", "G₀W₀ of the host in our DFT code (40 atoms): 53 s on 16 vCPUs (AMD EPYC).", "G₀W₀ of a doped supercell in our DFT code, 2 runs (81 atoms): 151 to 360 s each on 16 vCPUs (AMD EPYC, Intel Xeon)."]}